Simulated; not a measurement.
{"formula": "Sr2CaV2O8", "space_group": "R-3m", "property": "relaxed structure and formation energy", "method": {"name": "r²SCAN", "program": "dft", "known_error": "On oxides and halides in our tests, it missed measured formation enthalpies by 0.07 eV per atom and volumes by 1% on average. Its competing phases and elements may have used any of our builds. Put on one zero, their energies agreed within 0.13 meV per atom in nine of ten, but about one magnetic run in fifty ended in another state."}, "notes": ["A learned potential took the relaxation's first steps, and DFT finished it. No distortion of lower symmetry was looked for, except any that an order of spins or orbitals brings, so the crystal may be unstable against one.", "The hull is built from a list of measured and predicted phases of these elements, in the same method. Most of those were relaxed by a learned potential and then loosely by DFT, which in a few left the potential's cell as it was.", "In our tests the cohesive energies of 22 transition metals missed by 0.4 eV per atom on average, and a compound carries its elements' errors in proportion.", "A label such as O1 counts that element's sites, in the structure's order.", "The formation energy is relative to fcc Sr (ferromagnetic in r²SCAN, unlike the real metal; the moments lower that metal by about 8 meV per Sr atom), fcc Ca, bcc V and O₂ molecules.", "Our list of phases has no other structure of this formula, so none was compared.", "In our tests on thirteen oxides of pentavalent V, the gap in r²SCAN was from 13% narrower than the measured one to 30% wider, and more often wider."], "values": {"formation_energy_eV_per_atom": -3.091, "energy_above_hull_meV_per_atom": 18, "cohesive_energy_eV_per_atom": 5.99, "band_gap_eV": 4.07, "gap_is_direct": false, "least_direct_gap_eV": 4.24, "density_g_per_cm3": 4.14, "volume_Å3_per_atom": 13.73, "magnetic_order": "none", "dimensions_of_bonding": 3, "is_polar": false, "nearest_neighbours_Å": {"V–O": 1.67, "Sr–O": 2.35, "Ca–O": 2.52}, "neighbours": {"Sr": "10 O (1 at 2.35, 3 at 2.57 and 6 at 2.88 Å)", "Ca": "12 O (6 at 2.52 and 6 at 3.24 Å) [distorted CaO₁₂ icosahedron]", "V": "4 O (1 at 1.67 and 3 at 1.72 Å) [VO₄ tetrahedron]", "O1": "1 V at 1.67 Å, 1 Sr at 2.35 Å and 3 Ca at 3.24 Å", "O2": "1 V at 1.72 Å, 1 Ca at 2.52 Å and 3 Sr (1 at 2.57 and 2 at 2.88 Å)"}, "shortest_distances_of_other_pairs_Å": {"Sr–V": 3.47, "Sr–Sr": 3.48, "Ca–V": 3.51, "V–V": 3.82, "Sr–Ca": 3.95}, "lowest_mixture_of_other_formulas": [{"formula": "Sr3V2O8", "space_group": "R-3m", "share_of_atoms": 0.667, "formation_energy_eV_per_atom": -3.125, "structure_is_from": "the Materials Project"}, {"formula": "Ca10V6O25", "space_group": "P-6", "share_of_atoms": 0.263, "formation_energy_eV_per_atom": -3.093, "structure_is_from": "the Materials Project"}, {"formula": "Ca2V2O7", "space_group": "P-1", "share_of_atoms": 0.07, "formation_energy_eV_per_atom": -3.016, "structure_is_from": "the Materials Project"}], "energy_above_that_mixture_meV_per_atom": 18}, "structure": {"cell": {"a": 5.592, "c": 19.776}, "sites": [["Sr", "6c", 0, 0, 0.1997], ["Ca", "3a", 0, 0, 0], ["V", "6c", 0, 0, 0.4033], ["O", "6c", 0, 0, 0.3187], ["O", "18h", 0.1657, 0.8343, 0.0982]], "relaxed_in": "r²SCAN", "before_relaxation": {"source": "a calculated one from the Open Quantum Materials Database", "space_group": "R-3m", "cell": {"a": 5.57, "c": 19.867}, "sites": [["Sr", "6c", 0, 0, 0.2008], ["Ca", "3a", 0, 0, 0], ["V", "6c", 0, 0, 0.4038], ["O", "6c", 0, 0, 0.3186], ["O", "18h", 0.1631, 0.8369, 0.0988]]}}, "notes_on_the_results": {"notes": ["Through its 10 O, Sr shares faces with 3 Sr and 4 Ca, edges with 3 V, and corners with 6 Sr and 4 V. Through its 12 O, Ca shares faces with 8 Sr, and edges with 6 Ca and 6 V. Through its 4 O, V shares edges with 3 Sr and 3 Ca, and corners with 4 Sr.", "No moments survive from a start with parallel spins.", "The band gap is indirect, from Γ to the zone-boundary point k = (0.5, 0, 0.5). The least direct gap lies at a point near k = (0.38, 0, 1.12). Here k is in the reciprocal axes of the conventional cell."]}, "run_times": {"relaxation_and_ground_state": ["The learned potential PET-OMat, first guess at the structure, which DFT may not use (13 atoms): 8 s on 4 vCPUs (Intel Xeon).", "r²SCAN single point, 2 runs (13 atoms): 13 s (245 k-points) and 15 s (4×4×4 k-mesh, spin-polarised) on 4 vCPUs (AMD EPYC).", "r²SCAN relaxation (13 atoms, 4×4×4 k-mesh, 6 steps): 16 s on 4 vCPUs (AMD EPYC).", "r²SCAN single point with band energies, 3 runs (13 atoms, 4×4×4 k-mesh): from 10 s (bands at 11 k-points) to 14 s (bands at 37 k-points) on 4 vCPUs (AMD EPYC), summing to 37 s.", "Together these used 5.9 vCPU-minutes."]}}